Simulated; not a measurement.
{"formula": "Ca2TiO4", "space_group": "Pnma", "property": "point defect", "of": {"defect": "Nb on Ti's site"}, "method": {"name": "r²SCAN supercell at one k-point, searched from several starting structures in PBEsol, relaxed in VASP, given its energies by single points in our DFT code, corrected for its size, and set against HSE06's band edges", "program": "VASP 6.6.1 for the supercells' structures, with our DFT code for their energies, our DFT code for the band edges and the permittivity, and pydefect 0.10.1 for the correction", "known_error": "Twenty donors' levels were 0.15 eV from measured ones on average, but the seven deeper than 0.1 eV were 0.4 off and the worst 1.4; formation energies were 0.5 eV off for Schottky and Frenkel pairs, nearly all in halides, and a like calculation of neutral oxygen vacancies was 0.8 eV off. All those tests but the oxygen vacancies' had VASP's energies for the supercells, and not our DFT code's. The cells weren't relaxed again in our DFT code, which would usually change the energies only slightly. A capture's relaxation and emission peak are more sensitive to that."}, "notes": ["Charges from +1 to −1 were calculated, in a supercell of 112 atoms whose images lie 12.7 Å apart. There, at one mean-value k-point, away from Γ, VASP relaxed eleven defect structures with PBEsol, and then, with r²SCAN, the best at each charge that the defect held. A relaxation stops, often at its first step in the second functional, once it is predicted to gain under 4 meV more in the first or 8 meV in the second, and that gain is counted. One that runs out of steps may have up to 50 meV left. The size correction (after Kumagai and Oba) uses a static permittivity of 8.2 to 8.6 by axis.", "Where Nb has a partly filled d or f shell, its levels are less sure, since r²SCAN misplaces such a shell.", "The remaining notes are on the crystal's structure and ground state.", "In a wide-gap oxide of Ti, V, Nb, Ta, Mo or W, the gap in r²SCAN is typically 0 to 15% below the measured edge of absorption, by our tests."], "caution": "Some of these results are doubtful; see the notes after them.", "structure": {"cell": {"a": 11.356, "b": 6.754, "c": 5.39}, "sites": [["Ca", "4a", 0, 0, 0], ["Ca", "4c", 0.2223, 0.25, 0.4929], ["Ti", "4c", 0.4038, 0.25, 0.9351], ["O", "4c", 0.0479, 0.25, 0.7152], ["O", "4c", 0.4071, 0.25, 0.2755], ["O", "8d", 0.1633, 0.5397, 0.2802]], "relaxed_in": "r²SCAN", "starting_structure": "a guess, made by putting other elements into another crystal's structure, and relaxing or resizing it with learned potentials"}, "values": {"host_band_gap_eV": 5.83, "stable_charges": [1, 0, -1], "transition_levels": [{"charges": "+1/0", "above_valence_band_eV": 4.86, "below_conduction_band_eV": 0.97}, {"charges": "0/-1", "above_valence_band_eV": 5.63, "below_conduction_band_eV": 0.2}], "formation_energy_with_fermi_level_at_valence_band_top_eV": {"+1": -3.45, "0": 1.41, "-1": 7.04}, "formation_energy_with_fermi_level_in_mid_gap_eV": -0.54, "growth_for_these_energies": {"favours_the_defect": "most", "chemical_potentials_from_elements_at_0_K_eV": {"Nb": -0.39, "Ti": -1.98}, "in_equilibrium_with": ["solid CaO from the Materials Project", "solid CaNb₂O₄ from the Materials Project", "solid Ca₄Nb₂O₉ from the Materials Project"]}, "unpaired_electrons": {"+1": 0, "0": 1, "-1": 0}, "capture_of_a_carrier": {"charge_before": 0, "captures": "hole", "zero_phonon_line_eV": 4.86, "relaxation_energy_eV": 1.32, "mean_phonon_energy_meV": 70, "huang_rhys_factor": null, "classical_barrier_to_nonradiative_capture_eV": null, "emission_peak_if_radiative_eV": 3.54, "emission_width_at_300_K_eV": 0.77}}, "ground_state": {"method": "r²SCAN", "program": "our DFT code", "energy_above_hull_meV_per_atom": 0, "magnetic_order": "none"}, "notes_on_the_results": {"notes": ["Aligned by the mean electrostatic potential, HSE06's valence-band top lies 0.69 eV below r²SCAN's, and its conduction-band bottom 0.40 eV above r²SCAN's, whose gap is 4.74 eV with the supercell's settings. Unless it is said below, a deep level stays put while those edges move, so its depth changes by that edge's shift.", "The formation energies and levels are from single points in our DFT code with r²SCAN, at the same k-point, on the structures that VASP relaxed: the perfect cell's and the defect's at charges of +1, 0 and −1. The elements' energies are our DFT code's too, as the chemical potentials are. The structures, the spins, the orbitals that decide which states count and the relaxation that follows a capture are VASP's. So are r²SCAN's own gap and band edges above, and the energy by which the perfect crystal traps a carrier, which therefore compares only roughly with the energies here.", "At a charge of +1, it has 4 O at 1.87 Å, where Ti had 4 O at 1.82 Å. At a charge of 0, with one unpaired electron and 81% of the atoms' spin on one Nb, it has 4 O at 1.93 to 1.98 Å, where Ti had 4 O at 1.82 Å. At a charge of −1, it has 4 O at 1.93 to 2.05 Å, where Ti had 4 O at 1.82 Å.", "At a charge of 0 the defect can capture a hole from the valence-band top, which frees 4.86 eV. The atoms then move, by 2.4 amu^½ Å in mass-weighted distance, and give 1.32 eV to phonons, so the emission peaks at 3.54 eV. Of that relaxation, 0.31 eV is the correction for the cell's size, mostly for the ions' polarisation beyond it. The motion and its forces are only those within the cell. By the forces that set off that motion, the phonons' mean energy is 70 meV. That makes the band 0.72 eV wide at half its height in the cold, and 0.77 eV at 300 K. The classical barrier to capture and the Huang–Rhys factor are too sensitive to the small forces that were left on the initial structure to be given. Any error in HSE06's gap passes into these energies. Stiff modes rule the phonons' mean energy, so a Huang–Rhys factor made from it would be a lower bound. This isn't the light of a transition within Nb's own d or f shells, which wasn't calculated. The hole is taken from its band's edge, though by this method it first traps itself in this crystal, by 0.49 eV, which would lower the zero-phonon line by as much. In our tests in GaN, this method's emission peaks were 0.15 to 0.9 eV too low.", "O₂ is taken as no richer than at 1000 K and 1 bar, and all else is at 0 K. With the Fermi level less than 3.45 eV above the valence-band top its energy is below zero, so it would form until it had pushed the Fermi level back.", "The level (0/−1) lies inside r²SCAN's own conduction band, and would leave the gap if it moved with that edge to HSE06's. By this method, the last electron at a charge of −1 is bound hardly more deeply, if at all, than one that traps itself in the perfect crystal, which gains 0.63 eV with its self-interaction avoided. So it may belong or pass to the host, and that charge may not be stable. Each charge's spin was chosen at a k-point that splits degenerate levels, and in PBEsol unless another came close there, so a higher one may be the true one. Only the nearest neighbours are listed, so longer bonds may be left out. In such a compound of Ti, HSE06's gap may be too wide as well as too narrow, and the levels' depths err with it. The edges' error also passes into the formation energies of charged states, and of those with a shallow or localised carrier."]}, "run_times": {"this_property": ["Our DFT code, r²SCAN single point (28 atoms, 24 k-points): 15 s on 4 vCPUs (AMD EPYC).", "Our DFT code, HSE06 single point (28 atoms, 18 k-points): 84 s on 16 vCPUs (AMD EPYC).", "Our DFT code, r²SCAN single point with band energies (28 atoms, 64 k-points, bands at 4 k-points): 12 s on 16 vCPUs (AMD EPYC).", "Our DFT code, r²SCAN DFPT Γ-point phonons, permittivity and Born charges with their ground state (28 atoms, 24 k-points, further k-points of its own for the field's response): 58 s on 16 vCPUs (AMD EPYC).", "pydefect, finite-size charge corrections, 12 runs: 2 to 3 s each on 4 vCPUs (AMD EPYC), summing to 34 s.", "Our DFT code, r²SCAN single point, 4 runs (112 atoms, 1 k-point): from 2.6 min to 7.8 min (spin-polarised) on 4 vCPUs (Intel Xeon), summing to 18 min.", "Its runs, timed or not, include those on the perfect crystal, and any on an element, but not those behind its hull of competing phases."]}}